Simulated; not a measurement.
{"formula": "Hg(NO3)(OH)", "space_group": "P2_1/c", "property": "electric field gradients and quadrupole couplings", "method": {"name": "r²SCAN+rVV10", "program": "dft", "known_error": "These runs use's own PAW data, which differ from the ground state's."}, "notes": ["The gradients are for atoms at rest. Vzz is the tensor's principal value of largest size. A coupling is the size of eQVzz/h, for the isotope's tabulated quadrupole moment Q (Stone, IAEA, INDC(NDS)-0833, 2021). A site's number counts its element's sites in the structure's order.", "Spin–orbit coupling is left out, which can move the gradients at and beside Hg. In our tests it moved some heavy elements' by next to nothing, and Bi's in Bi₂Se₃ by over half.", "We haven't compared a gradient at Hg with measurement, so the known error doesn't cover it.", "Our tests had no ²H, and no ¹⁴N in a molecule. Where water or a CH₃, NH₃ or NH₄ group turns, a measured coupling is an average, and can be far smaller.", "The remaining notes are on the crystal's structure and ground state.", "The gap in r²SCAN+rVV10 is typically 20 to 30% too narrow, by our tests."], "caution": "Some of these results are doubtful; see the notes after them.", "structure": {"cell": {"a": 6.517, "b": 7.163, "c": 7.621, "beta": 114.42}, "sites": [["Hg", "4e", 0.004, 0.1311, 0.2725], ["N", "4e", 0.4135, 0.159, 0.0811], ["H", "4e", 0.2754, 0.6358, 0.9502], ["O", "4e", 0.1095, 0.6305, 0.9024], ["O", "4e", 0.213, 0.1049, 0.0384], ["O", "4e", 0.4266, 0.5722, 0.2977], ["O", "4e", 0.4434, 0.2005, 0.4961]], "relaxed_in": "r²SCAN+rVV10", "starting_structure": "a calculated one from the Materials Project"}, "values": {"sites": {"Hg": {"Vzz_1e21_V_per_m2": -45.6, "asymmetry": 0.04, "Vzz_axis": "towards a neighbouring O", "isotope": "201Hg", "quadrupole_coupling_size_MHz": 427, "highest_NQR_line_MHz": 213}, "N": {"Vzz_1e21_V_per_m2": 0.31, "asymmetry": 0.29, "isotope": "14N", "quadrupole_coupling_size_MHz": 0.153, "highest_NQR_line_MHz": 0.126}, "H": {"Vzz_1e21_V_per_m2": 3.04, "asymmetry": 0.09, "isotope": "2H", "quadrupole_coupling_size_MHz": 0.21, "highest_NQR_line_MHz": 0.162}, "O1": {"Vzz_1e21_V_per_m2": -9.73, "asymmetry": 0.15, "isotope": "17O", "quadrupole_coupling_size_MHz": 6.03, "highest_NQR_line_MHz": 1.8}, "O2": {"Vzz_1e21_V_per_m2": 21.4, "asymmetry": 0.74, "isotope": "17O", "quadrupole_coupling_size_MHz": 13.3, "highest_NQR_line_MHz": 3.66}, "O3": {"Vzz_1e21_V_per_m2": 20.3, "asymmetry": 0.92, "isotope": "17O", "quadrupole_coupling_size_MHz": 12.6, "highest_NQR_line_MHz": 3.37}, "O4": {"Vzz_1e21_V_per_m2": 20.7, "asymmetry": 0.69, "isotope": "17O", "quadrupole_coupling_size_MHz": 12.8, "highest_NQR_line_MHz": 3.57}}}, "ground_state": {"method": "r²SCAN+rVV10", "program": "dft", "energy_above_hull_meV_per_atom": 0, "magnetic_order": "none"}, "notes_on_the_results": {"notes": ["Among the atoms of Hg, Vzz lies along 2 different directions.", "Where the asymmetry is near 1, Vzz's sign and axis say little."]}, "run_times": {"this_property": ["r²SCAN+rVV10 single point with electric field gradients (28 atoms, 120 k-points): 42 s on 4 vCPUs (Intel Xeon)."]}}